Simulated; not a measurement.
{"formula": "K2MgSnSe4", "space_group": "I-42m", "property": "relaxed structure and formation energy", "method": {"name": "r²SCAN+rVV10", "program": "dft"}, "notes": ["A learned potential took the relaxation's first steps, and DFT finished it. No distortion of lower symmetry was looked for, except any that an order of spins or orbitals brings, so the crystal may be unstable against one.", "The values with spin–orbit coupling rest on a further run, with no atom moved. All the others leave it out.", "The hull is built from a list of measured and predicted phases of these elements, in the same method. Most of those were relaxed by a learned potential and then loosely by DFT, which in a few left the potential's cell as it was.", "The formation energy is relative to bcc K, hcp Mg, grey Sn and trigonal Se.", "Our list of phases has no other structure of this formula, so none was compared.", "The gap in r²SCAN+rVV10 is typically 20 to 30% too narrow, by our tests."], "values": {"formation_energy_eV_per_atom": -1.179, "energy_above_hull_meV_per_atom": 0, "cohesive_energy_eV_per_atom": 3.42, "band_gap_eV": 2.46, "gap_is_direct": false, "least_direct_gap_eV": 2.51, "density_g_per_cm3": 4.05, "volume_Å3_per_atom": 27.5, "magnetic_order": "none", "formation_energy_with_spin_orbit_eV_per_atom": -1.178, "band_gap_with_spin_orbit_eV": 2.38, "least_direct_gap_with_spin_orbit_eV": 2.38, "dimensions_of_bonding": 3, "is_polar": false, "nearest_neighbours_Å": {"Sn–Se": 2.55, "Mg–Se": 2.62, "K–Se": 3.41}, "neighbours": {"K": "8 Se (4 at 3.41 and 4 at 3.46 Å) and 2 K at 3.41 Å", "Mg": "4 Se at 2.62 Å [MgSe₄ tetrahedron, angles 96 to 117°]", "Sn": "4 Se at 2.55 Å [SnSe₄ tetrahedron, angles 99 to 115°]", "Se": "1 Sn at 2.55 Å, 1 Mg at 2.62 Å and 4 K (2 at 3.41 and 2 at 3.46 Å)"}, "shortest_distances_of_other_pairs_Å": {"Mg–Sn": 3.41}, "lowest_mixture_of_other_formulas": [{"formula": "K2SnSe3", "space_group": "Cmce", "share_of_atoms": 0.75, "formation_energy_eV_per_atom": -1.053, "structure_is_by_analogy": true}, {"formula": "MgSe", "space_group": "Fm-3m", "share_of_atoms": 0.25, "formation_energy_eV_per_atom": -1.473, "structure_is_from": "the Materials Project"}], "energy_above_that_mixture_meV_per_atom": -22}, "structure": {"cell": {"a": 8.037, "c": 6.811}, "sites": [["K", "4c", 0, 0.5, 0], ["Mg", "2a", 0, 0, 0], ["Sn", "2b", 0, 0, 0.5], ["Se", "8i", 0.1709, 0.1709, 0.2582]], "relaxed_in": "r²SCAN+rVV10", "before_relaxation": {"source": "a calculated one, made by putting other elements into a structure from the Materials Project or the Crystallography Open Database and relaxing it with the learned potential PET-OMat", "space_group": "I-42m", "cell": {"a": 8.247, "c": 6.943}, "sites": [["K", "4c", 0, 0.5, 0], ["Mg", "2a", 0, 0, 0], ["Sn", "2b", 0, 0, 0.5], ["Se", "8i", 0.1678, 0.1678, 0.2579]]}}, "notes_on_the_results": {"notes": ["Through its 4 Se, Mg shares edges with 2 Sn. Through its 4 Se, Sn shares edges with 2 Mg. That count leaves out K.", "The relaxed crystal is itself among the listed phases, one from Alexandria.", "No moments survive from a start with parallel spins.", "The band gap is indirect, from a point near k = (0.2, 0.2, 0) to Γ. At their nearest, the two edges' k-points lie 0.22 Å⁻¹ apart. The least direct gap lies at Γ. Here k is in the reciprocal axes of the conventional cell."], "on_the_method": {"known_error": "On compounds with a large volume per atom in our tests, it missed measured formation enthalpies by 0.06 eV per atom and volumes by 1.7% on average. Its competing phases and elements may have used any of our builds. Put on one zero, their energies agreed within 0.13 meV per atom in nine of ten, but about one magnetic run in fifty ended in another state."}}, "run_times": {"relaxation_and_ground_state": ["r²SCAN+rVV10 single point, 3 runs (8 atoms): from 10 s (3×3×3 k-mesh) to 17 s (192 k-points) on 4 vCPUs (Intel Xeon), summing to 43 s.", "r²SCAN+rVV10 relaxation (8 atoms, 45 k-points, 5 steps): 24 s on 4 vCPUs (Intel Xeon).", "r²SCAN+rVV10 single point with band energies, 2 runs (8 atoms, 45 k-points): 19 s (bands at 15 k-points) and 27 s (bands at 36 k-points) on 4 vCPUs (Intel Xeon).", "r²SCAN+rVV10+SOC single point with band energies (8 atoms, 3×3×3 k-mesh, bands at 7 k-points): 22 s on 4 vCPUs (Intel Xeon).", "Together these used 9.0 vCPU-minutes."]}}